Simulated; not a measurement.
{"formula": "Rb2YCl5", "space_group": "Pnma", "property": "electric field gradients and quadrupole couplings", "method": {"name": "r²SCAN+rVV10", "program": "dft", "known_error": "In our tests on 74 crystals, 83 quadrupole couplings of various elements lay typically 10% from the measured ones, and within 25% four times in five, though small ones can be far off."}, "notes": ["The gradients are for atoms at rest. Vzz is the tensor's principal value of largest size. A coupling is the size of eQVzz/h, for the isotope's tabulated quadrupole moment Q (Stone, IAEA, INDC(NDS)-0833, 2021). A site's number counts its element's sites in the structure's order.", "The remaining notes are on the crystal's structure and ground state.", "The gap of a halide in r²SCAN+rVV10 is typically 25 to 35% too narrow, by our tests."], "caution": "Some of these results are doubtful; see the notes after them.", "values": {"sites": {"Rb": {"Vzz_1e21_V_per_m2": 2.15, "asymmetry": 0.92, "isotope": "87Rb", "quadrupole_coupling_size_MHz": 6.94, "highest_NQR_line_MHz": 3.93}, "Y": {"Vzz_1e21_V_per_m2": -4.5, "asymmetry": 0.09}, "Cl1": {"Vzz_1e21_V_per_m2": 5.24, "asymmetry": 0.38, "Vzz_axis": "along c (towards a neighbouring Y)", "isotope": "35Cl", "quadrupole_coupling_size_MHz": 10.3, "highest_NQR_line_MHz": 5.29}, "Cl2": {"Vzz_1e21_V_per_m2": 3.63, "asymmetry": 0.21, "Vzz_axis": "towards a neighbouring Y", "isotope": "35Cl", "quadrupole_coupling_size_MHz": 7.18, "highest_NQR_line_MHz": 3.62}, "Cl3": {"Vzz_1e21_V_per_m2": 3.86, "asymmetry": 0.79, "Vzz_axis": "towards a neighbouring Y", "isotope": "35Cl", "quadrupole_coupling_size_MHz": 7.63, "highest_NQR_line_MHz": 4.2}, "Cl4": {"Vzz_1e21_V_per_m2": 4.19, "asymmetry": 0.85, "Vzz_axis": "at 36° to its shortest bond (to Y)", "isotope": "35Cl", "quadrupole_coupling_size_MHz": 8.29, "highest_NQR_line_MHz": 4.61}}}, "structure": {"cell": {"a": 12.827, "b": 8.717, "c": 8.069}, "sites": [["Rb", "8d", 0.1696, 0.0097, 0.0707], ["Y", "4c", 0.0052, 0.25, 0.5713], ["Cl", "4c", 0.0116, 0.25, 0.9054], ["Cl", "4c", 0.1806, 0.25, 0.3976], ["Cl", "4c", 0.3034, 0.25, 0.8545], ["Cl", "8d", 0.065, 0.5453, 0.667]], "relaxed_in": "r²SCAN+rVV10", "starting_structure": "a calculated one from the Alexandria database"}, "ground_state": {"method": "r²SCAN+rVV10", "program": "dft", "energy_above_hull_meV_per_atom": 0, "magnetic_order": "none"}, "notes_on_the_results": {"notes": ["By Löwdin's projections, Cl1's p orbital along the axis of Vzz holds 1.82 electrons, and the two across it 1.92 each on average; Cl3's p orbital along the axis of Vzz holds 1.82 electrons, and the two across it 1.91 each on average; Cl4's p orbital along the axis of Vzz holds 1.79 electrons, and the two across it 1.88 each on average. These counts move charge from anions to cations, so they compare only between sites with like neighbours, and to about 0.03 electron. In our tests an imbalance of under 0.2 electron followed the gradient poorly.", "Where the asymmetry is near 1, Vzz's sign and axis say little.", "The remaining notes are on the crystal's structure and ground state.", "An estimate puts this formula's other structure higher. It rests on a stored DFT result in the DFT code's r²SCAN, shifted by a fit to the scale of the DFT code's r²SCAN+rVV10. Only the shift depends on a structure that a learned potential relaxed."]}, "run_times": {"this_property": ["r²SCAN+rVV10 single point with electric field gradients (32 atoms, 48 k-points): 13 s on 16 vCPUs (AMD EPYC).", "r²SCAN+rVV10 single point (32 atoms, 48 k-points): 21 s on 16 vCPUs (AMD EPYC).", "Together these used 9.1 vCPU-minutes."]}}